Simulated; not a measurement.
{"formula": "Ag2TiF7", "space_group": "C2/c", "property": "band gap", "method": {"name": "HSE06, without phonons or spin–orbit coupling", "program": "dft", "known_error": "We have no test on such magnets, and in our tests on 44 magnetic insulators of 3d metals HSE06 missed the measured gap by 0.7 eV on average."}, "notes": ["Coordinates of k are in the reciprocal axes of the conventional cell.", "The remaining notes are on the crystal's structure and ground state.", "r²SCAN can choose the wrong magnetic order, or give one to a crystal that really has none."], "caution": "The crystal's structure or ground state is in some doubt; see the notes after the results.", "structure": {"cell": {"a": 11.533, "b": 6.445, "c": 9.754, "beta": 134.93}, "sites": [["Ag", "8f", 0.1551, 0.1816, 0.2146], ["Ti", "4e", 0, 0.6255, 0.25], ["F", "4e", 0, 0.2785, 0.25], ["F", "8f", 0.1224, 0.4496, 1.0074], ["F", "8f", 0.0481, 0.1473, 0.672], ["F", "8f", 0.2034, 0.467, 0.8342]], "relaxed_in": "r²SCAN", "starting_structure": "a calculated one from the Alexandria database"}, "values": {"band_gap_eV": 0.92, "gap_type": "indirect", "valence_top_at": "zone-boundary point k = (1, 0, −0.5)", "conduction_bottom_at": "Γ", "least_direct_gap_eV": 1.0, "least_direct_gap_at": "zone-boundary point k = (1, 0, −0.5)", "sizes_of_the_largest_moments_within_atomic_spheres_μB": {"Ag": 0.32, "F": 0.17}}, "ground_state": {"method": "r²SCAN", "program": "dft", "energy_above_hull_meV_per_atom": 33, "band_gap_eV": 0.5, "magnetic_order": "antiferromagnetic", "kind_of_order_is_decided_in_this_method": false}, "notes_on_the_results": {"notes": ["The remaining notes are on the crystal's structure and ground state.", "The crystal's relaxation moved far from the starting structure.", "The magnetic order is undecided, since the lowest states are too close to rank with confidence.", "The gap depends on the order: in r²SCAN and on the same k-points, another state, with a net moment of 1.0 μB per formula unit, has a gap that is 0.11 eV narrower."]}, "run_times": {"this_property": ["HSE06 single point with band energies (20 atoms, 36 k-points, bands at 4 k-points, spin-polarised): 1.8 min on 16 vCPUs (AMD EPYC).", "PBEsol+U single point, 2 runs (20 atoms, 16 k-points, spin-polarised): 14 to 24 s each on 4 vCPUs (AMD EPYC).", "PBEsol+U search for the lowest filling of the orbitals (20 atoms, 16 k-points, spin-polarised, light settings): 19 s on 4 vCPUs (AMD EPYC).", "HSE06 single point with band energies (20 atoms, 36 k-points, bands at 4 k-points, spin-polarised): 5.8 min on 16 vCPUs (AMD EPYC).", "Together these used 2.1 vCPU-hours."]}}